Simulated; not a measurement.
{"film": "amorphous In–Ta oxide (In:Ta = 5:1)", "defect": "one added H", "series": "Added H atoms in amorphous In–Ta oxide (In:Ta = 5:1), from site to site", "method": "Plane-wave PAW DFT in our DFT code, at the one k-point (¼, ¼, ¼) and at the film's own fixed lattice. r²SCAN found the structures, with the middle of a smooth cutoff at 330 eV in the searches and then at 540 eV. HSE06, DD-PBE0 and HISS are single points at those structures, at 510 eV. DD-PBE0 has 1/ε∞ = 0.243 of exact exchange, by the film's calculated ε∞, and HISS is a double range-separated hybrid. An even number of electrons was relaxed without spin, and then tested for a lower magnetic state in r²SCAN, but in the hybrids' single points only at saddles with a narrow gap, and where Ta has about a fifth or more of r²SCAN's highest filled level. \"HSE06, relaxed\" is no single point, but has each structure converged again in HSE06. At each charge DFT relaxed starting structures about the site, and for a full shell that stayed there a learned potential proposed more. The lowest form at the site was taken, which needn't be the lowest in the cell. Where hops were searched, it then settled, step by step, into any lower minimum that it reaches with its electrons kept, either over less than 0.2 eV or, if that minimum is no hop away, by a way no higher than its lowest hop. Values are for the settled form unless they say otherwise. No search was made for single electrons on one or two Ta ions, which r²SCAN may not hold. H was searched throughout one sphere, of radius 3.5 Å about an O, so its forms lie at different places. At +1 it's a hydroxyl. At −1 it was searched as H⁻ on metal, and separately as a hydroxyl beside two electrons that metals trap within 4.2 Å of the H, and a level takes the lower of those in each method unless it says otherwise. That second search mostly began by drawing two metals together as the O between them made way, or by making room for a lone pair on any Sn, Sb or Ge. It had no learned potential, hops or settling, so how fast its form arises is unknown, and charge 0 wasn't started from it. A formation energy has the Fermi level at the conduction edge, counts O from ½O₂ and H from ½H₂ at rest, and has Kumagai and Oba's correction for a charge's images. A level (q/q′) is the Fermi level at which those charges tie. Levels are counted from the same method's conduction edge in the perfect cell, with its atoms at rest, so a negative one is in the gap and a positive one in the band. That edge is at Γ, from a 2×2×2 mesh. Electrons that spread over more than a quarter of the atoms are the band's, and give no value. Atoms' shares and charges, lengths and harmonic wavenumbers are r²SCAN's. A free energy adds the ideal gas and three modes for each atom that comes or goes, and no other change in the film's vibrations or edges. To see whether the glass itself had relaxed, each full shell's form was undone, with any missing O put back in the best of up to 25 holes. A form one hop away wasn't, and may include such a gain. It's the end of one of the lowest few hops, and others may end lower. A metal counts as bonded to O and to H within 2.65 and 2.45 Å for In and 2.6 and 2.3 Å for Ta. A bond to O is broken or made if it passes that by 0.15 Å on both sides. Coordinates are in Å from the O, the vacant site, the H or the middle of two H.", "film's_making": "The film is modelled by 6 cubic and periodic cells of 160 atoms, with no surface and no hydrogen of their own. They're fully oxidised (In at +3, Ta at +5), so no cation dopes them, and they have no carriers. A learned potential cooled each from a melt, at 30 K/ps from 1,900 to 700 K, at no pressure. Its cations began mixed at random, and cells so small can't show whether they would separate. r²SCAN relaxed the cells to zero pressure, though a cube keeps a shear stress, mostly of 1 to 2 GPa, and aged them: it put a vacancy (neutral, and +2) or a proton at each O, or a hydride beside each metal atom, relaxed, undid that and relaxed again, and kept forms that were over 0.04 eV lower with no O–O or metal–metal bond. A wider search can still find lower ones. A sputtered or ALD film isn't made so, and its structure may differ.", "known_errors": "A random sample of defects was repeated, across some tens of amorphous oxides of In or Sn with various other cations. At the same structures, 34 r²SCAN levels differed in VASP by 0.03 eV, and 70 formation energies by 0.05 (root mean squares; 2 and 4% of the gap). From each method's conduction edge, 136 levels lay on average 0.53 eV higher in r²SCAN than in the RPA with G₀W₀'s edge, and 0.38 higher in HSE06 (20 and 14% of G₀W₀'s gap). DD-PBE0's and HISS's differed from the RPA's by 2 and 4% of it (root mean squares), though their gaps are 19 and 23% wider. None of those was a one-electron level, or that of a hydroxyl's own search. At 16 sites in ten oxides with other cations than In, Ga and Zn, about 50% more starts were added to r²SCAN's search for a hydroxyl at −1. Fourteen kept their energy within 0.05 eV. One came out 0.09 eV higher, and one 0.74 lower, which lowers its level by about a third of r²SCAN's gap. The following tests are of the same methods in amorphous In–Ga–Zn oxides. At 34 sites r²SCAN's search was repeated with twice the effort and another seed. Of their 60 forms, 49 kept their energy within 0.05 eV. Seven came out lower, by up to 0.4 eV (about 30% of r²SCAN's gap), and four higher, by up to 0.75. Forms in five compositions were relaxed again in cells eight times as large, in r²SCAN at the lower cutoff and with no new search. Some bare vacancies then gave their electrons to the band, and fell by 0.4 to 1.5 eV (30% of r²SCAN's gap or more), so the small cell can hold forms that a film wouldn't. They were all three neutral ones whose filled level lay within 0.3 eV of the conduction edge, three of 13 from there to 0.7, and seven of nine at +1 within 0.6, but none of 13 deeper forms. With electrons kept at the defect, 39 levels moved by 0.05 eV (root mean square; 4% of that gap), and 81 formation energies by 0.06, but 20 others, in which more than five atoms move over 0.5 Å, by 0.18 (15%). Those tests were made before the hydroxyl was searched at −1. With about twice the starts its energy stayed within 0.05 eV at 17 of 24 sites, fell at six, by up to 0.3 eV (about 25% of r²SCAN's gap), and rose at one, by 0.4. A site then also starts from the whole cell's other minima, which lowered about one in eight, by a median of 0.3 eV and up to 1.2. Others may be missed by as much. In cells eight times as large, 20 forms with two electrons trapped beside one H were relaxed again too. Five of the nine whose filled level lay over r²SCAN's conduction edge or within 0.3 eV of it gave them to the band, but none of 11 deeper ones. With their electrons kept, their levels moved by 0.05 eV (root mean square; 3% of r²SCAN's gap). With the hydroxyl, 13 r²SCAN levels differed in VASP by 0.02 eV (2% of the gap), and 11 lay on average 0.57 eV over the RPA's, HSE06's 0.36 over, DD-PBE0's 0.04 under and HISS's 0.06 over (19, 12, 1 and 2% of G₀W₀'s gap). The correction for images puts its whole charge at the H, which by a model of two point charges lowers its level by about 0.02 eV.", "lab_check": "Nothing that this method gives for defects in this film has been checked against measurements. Against six measured amorphous oxides with Sn or Mg, HSE06's gaps were on average 31% too narrow, and HISS's and DD-PBE0's 12 and 15% off (root mean squares). What follows is of the same method in oxides of In, Ga and Zn alone. We found no measured thermodynamic level or formation energy of this defect in an amorphous film, so those and their trends with composition are unchecked. r²SCAN and HSE06 make H a shallow donor in crystalline ZnO, In₂O₃ and β-Ga₂O₃, as H or muonium is observed to be, while DD-PBE0 and HISS put its (+1/−1) level 0.3 eV under β-Ga₂O₃'s conduction edge. In dense amorphous InGaZnO₄ each method makes the lowest H⁺ stabler than the lowest H⁻ up to the conduction edge, in all eight cells, and in HSE06 no neutral atom was stable at any of 58 sites, as measured carriers and muons imply. A hydroxyl beside two trapped electrons, which was searched after that check, is stabler than the cell's lowest H⁺ at the edge in one of them in DD-PBE0 and HISS, and in none in r²SCAN or HSE06. With no bar set, H⁻'s filled level there (at the 50 or so sites where it stood out from the valence band) was on average 27% shallower in HSE06 than a measured state that grows with H but may be OH's, and 3 to 6% deeper in HISS and DD-PBE0. Five of hydrogen's harmonic wavenumbers in crystalline ZnO and In₂O₃ were 5.3% from measured ones in r²SCAN (root mean square, with the stretches' anharmonicity taken out), which just misses our bar of 5%. HSE06's gap of amorphous InGaZnO₄ is 21% under measured ones, and DD-PBE0's and HISS's are 8 to 9% over.", "cell": {"atoms": "In50 Ta10 O100", "side_Å": 12.94, "film's_density_g/cm³": 7.25}, "site": "cell 5, site 101, an O that was chosen at random, apart from its cell's others", "cell's_gap_eV": {"r²SCAN": 1.64, "HSE06": 2.66, "DD-PBE0": 3.3, "HISS": 3.59, "HSE06, relaxed": 2.7}, "calculated_static_permittivity_in_the_correction": 18.8, "charges": [{"charge": "+1", "starting_structures": "55, of which 11 went to another place or bonding", "hydrogen_is": "a hydroxyl", "hydrogen": [{"nearest_O_Å": 0.991, "next_O_Å": 1.79, "between_those_O_Å": 2.78, "nearest_O's_metals": "In at 2.17 Å (5 O), In at 2.19 Å (6 O)", "Bader_charge_e": 0.61}], "from_the_chosen_site_Å": 1.91, "film's_change": {"furthest_move": "O by 0.51 Å", "move_over_0.5_Å": "1 O", "bonds_broken": "1 In–O", "bonds_made": "1 In–O"}, "atoms_within_3.5_Å_xyz": "H 0.00 0.00 0.00; O -0.27 0.79 -0.53; O 0.34 -1.53 0.87; In -0.70 -0.12 -2.45; In 1.21 2.27 0.12; O 2.15 0.70 1.27; O -2.08 -1.20 -1.14; In 1.28 -0.55 2.61; In -1.52 -2.44 0.74; O 2.39 -1.69 -1.06; In -3.07 0.51 0.02; O -0.79 0.09 3.30; O -2.95 -1.03 1.41; Ta 1.67 -3.01 0.37; O 2.73 1.73 -1.28", "H's_wavenumbers_cm⁻¹": [3239, 1176, 880], "formation_energy_eV": {"r²SCAN": -0.85, "HSE06": -0.73, "DD-PBE0": -0.43, "HISS": -0.42}, "of_which_the_images'_correction_in_r²SCAN_eV": 0.08, "to_add_for_a_free_energy_eV": {"for its H, against 0.05 bar of H₂": {"100 °C": 0.45}}}, {"charge": "0", "searched_without": "any start from the hydroxyl beside trapped electrons, which with one electron may be a form too, and the lowest", "starting_structures": "2, of which 2 gave electrons to the conduction band", "no_form": "r²SCAN found none here, and the hybrids weren't tried."}, {"charge": "−1", "searched_as": "H⁻ on metal", "starting_structures": "45, of which 6 went to another place or bonding and 9 gave electrons to the conduction band", "hydrogen_is": "H on metal", "hydrogen": [{"nearest_O_Å": 2.555, "its_metals": "In at 1.96 Å (5 O), In at 2.01 Å (5 O)", "Bader_charge_e": -0.47}], "from_the_chosen_site_Å": 2.77, "film's_change": {"furthest_move": "In by 0.84 Å", "move_over_0.5_Å": "2 In and 6 O", "bonds_broken": "4 In–O", "bonds_made": "4 In–O"}, "atoms_within_3.5_Å_xyz": "H 0.00 0.00 0.00; In -1.73 0.33 -0.86; In 1.91 0.18 0.62; O 1.74 -1.87 0.01; O 1.39 2.16 -0.02; O -0.87 -1.05 -2.31; O -0.80 -1.40 2.18; O -0.49 1.60 -2.22; O -2.12 1.66 0.77; O 0.76 0.98 2.53; In -0.25 2.47 1.36; In 0.56 -2.34 -1.63; O -0.53 -3.18 0.07; Ta 0.49 -2.82 1.68; O -3.22 -0.92 0.14", "H's_wavenumbers_cm⁻¹": [1272, 823, 709], "highest_filled_Kohn–Sham_level_with_over_8%_on_H,_where_near_or_over_the_valence_edge_eV": {"r²SCAN": -1.48, "HSE06": -2.26, "DD-PBE0": -2.9, "HISS": -3.02, "HSE06, relaxed": -2.27}, "formation_energy_eV": {"r²SCAN": 1.12, "HSE06": 0.92, "DD-PBE0": 0.63, "HISS": 0.55, "HSE06, relaxed": 0.89}, "of_which_the_images'_correction_in_r²SCAN_eV": 0.03}, {"charge": "−1", "searched_as": "a hydroxyl beside two trapped electrons", "starting_structures": "76, of which 40 gave electrons to the conduction band, 12 went to another place or bonding and 8 trapped their charge elsewhere in the film", "hydrogen_is": "a hydroxyl", "hydrogen": [{"nearest_O_Å": 0.995, "next_O_Å": 1.58, "between_those_O_Å": 2.58, "nearest_O's_metals": "In at 2.13 Å (6 O), In at 2.22 Å (6 O), In at 2.36 Å (4 O)", "Bader_charge_e": 0.62}], "trapped_electrons": {"of_the_highest_filled_level": "In with 4 O has 20% (and gains 0.55 e), In with 5 O has 20% (and gains 0.56 e)", "closest_of_those_metals": "In–In at 2.88 Å, against 3.76 in the perfect film"}, "from_the_chosen_site_Å": 1.39, "film's_change": {"furthest_move": "O by 2.19 Å", "move_over_0.5_Å": "5 O and 1 In", "bonds_broken": "5 In–O and 1 Ta–O", "bonds_made": "5 In–O"}, "atoms_within_3.5_Å_xyz": "H 0.00 0.00 0.00; O 0.29 0.60 -0.73; O -0.33 -1.02 1.16; In -1.28 0.70 -2.17; O 1.28 1.66 1.60; In 0.26 2.69 0.03; In 2.64 0.43 -0.89; O 0.20 -2.64 -1.01; In 0.56 0.19 2.77; Ta 0.93 -2.58 0.73; O -2.68 -0.51 -0.98; O 2.27 -1.29 1.27; O -1.80 2.29 -0.56; In -2.27 -1.74 0.85; O -0.01 -0.65 -3.33; In 1.67 -1.75 -2.51", "H's_wavenumbers_cm⁻¹": [3060, 1123, 1018], "trapped_electrons'_Kohn–Sham_level_eV": {"r²SCAN": -0.54, "HSE06": -1.07, "DD-PBE0": -1.7, "HISS": -1.54, "HSE06, relaxed": -1.25}, "formation_energy_eV": {"r²SCAN": 0.88, "HSE06": 0.81, "DD-PBE0": 0.5, "HISS": 0.79, "HSE06, relaxed": 0.75}, "of_which_the_images'_correction_in_r²SCAN_eV": 0.04, "relaxed_at_+1,_in_r²SCAN_at_the_lower_cutoff": {"over_the_form_given_at_+1_eV": 0.58, "film's_furthest_atom_from_its_first_place_Å": 1.07}}], "level_(+1/−1)_from_the_conduction_edge_eV": {"r²SCAN": 0.87, "HSE06": 0.77, "DD-PBE0": 0.46, "HISS": 0.48}, "that_level_with_each_form_at_−1_eV": {"searched as H⁻ on metal": {"r²SCAN": 0.98, "HSE06": 0.83, "DD-PBE0": 0.53, "HISS": 0.48}, "searched as a hydroxyl beside two trapped electrons": {"r²SCAN": 0.87, "HSE06": 0.77, "DD-PBE0": 0.46, "HISS": 0.61}}, "stable_charge_at_the_conduction_edge,_before_any_hop": {"r²SCAN": "+1", "HSE06": "+1", "DD-PBE0": "+1", "HISS": "+1"}, "those_methods_agree_on_it": true, "notes": ["At charge +1, relaxing in HSE06 led to another structure, with a move of 0.5 Å, so that has no value.", "In the first form at −1, the film doesn't go back once the defect is undone, but in r²SCAN stays 0.16 eV over where it began.", "In the second form at −1, a start whose charge was trapped further off, and so doesn't count as this defect's, lay 0.1 eV lower in the search.", "The second search at −1 passed over 1 of its lowest minima, as undoing such a one left the glass itself lower."], "note_on_the_runs": "A run of rough relaxations has up to four, with the time of all and the steps of the longest.", "run_times": ["rough r²SCAN relaxations of a search, in our DFT code, 54 runs (160 to 161 atoms): 99 to 2,828 s each on 4 vCPUs (AMD EPYC, Intel Xeon).", "relaxations with a learned potential, and not DFT, 2 runs (161 atoms): 6 s each on one shared H100.", "r²SCAN relaxation and single point, in our DFT code, 6 runs (160 to 161 atoms): 294 to 617 s each on 8 vCPUs (AMD EPYC, Intel Xeon).", "single points in HSE06, DD-PBE0, HISS, with the search for lower states, in our DFT code, 4 runs (160 to 161 atoms): 45 to 85 s each on one H100.", "HSE06 relaxation and single point, in our DFT code, 4 runs (160 to 161 atoms): 27 to 34 s each on one H100.", "r²SCAN force constants by finite differences, in our DFT code, 3 runs (161 atoms): 242 to 1,585 s each on 8 vCPUs (AMD EPYC, Intel Xeon).", "the molecule H₂ in each method, in our DFT code (2 atoms): 69 s on one H200.", "single points in r²SCAN, HSE06, DD-PBE0, HISS, with the search for lower states, in our DFT code (160 atoms): 149 s on one H100.", "single points in HSE06, with the search for lower states, in our DFT code (160 atoms): 41 s on one H100."]}